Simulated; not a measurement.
{"formula": "C13H9I4N", "space_group": "P-1", "property": "Bader charges", "method": {"name": "r²SCAN+rVV10, with Bader's analysis of the density", "program": "our DFT code", "known_error": "In our tests on over 100 crystals, our DFT code's and VASP's mean charges of an element differed by 0.01 e in the median, and by about 0.3 e at most, in perchlorates, where our DFT code's match a calculation with all the electrons."}, "notes": ["Sites are numbered by element in the order of the structure's list, and are given only where an element's atoms differ by 0.05 e or more.", "A Bader charge is not an oxidation state: in a salt it's usually smaller, and in an alloy it also counts how the atoms share the space.", "Our own script averages the atoms' charges, and gives any maximum of the density on a bond between two like atoms of a non-metal or metalloid to those atoms.", "The values leave out spin–orbit coupling.", "The remaining notes are on the crystal's structure and ground state.", "With spin–orbit coupling a gap in r²SCAN+rVV10 is usually too narrow, so it needn't be nearer the real one than the gap without."], "caution": "The crystal's structure or ground state is in some doubt; see the notes after the results.", "values": {"mean_charges_e": {"C": 0.08, "H": 0.11, "N": -1.37, "I": -0.14}, "charges_of_unlike_sites_e": {"C1": 0.0, "C2": -0.01, "C3": 0.35, "C4": 0.45, "C5": 0.35, "C6": 0.03, "C7": 0.04, "C8": 0.0, "C9": 0.0, "C10": 0.0, "C11": 0.02, "C12": 0.01, "C13": -0.27, "I1": -0.31, "I2": -0.02, "I3": 0.15, "I4": -0.4}, "mean_basin_volumes_Å3": {"C": 10.5, "H": 6.2, "N": 11.1, "I": 47.2}}, "structure": {"cell": {"a": 7.214, "b": 10.338, "c": 11.407, "alpha": 102.96, "beta": 103.28, "gamma": 99.32}, "sites": [["C", "2i", 0.0944, 0.3767, 0.2481], ["C", "2i", 0.0154, 0.6257, 0.8671], ["C", "2i", 0.0453, 0.3969, 0.786], ["C", "2i", 0.1021, 0.7209, 0.4268], ["C", "2i", 0.1367, 0.4927, 0.3514], ["C", "2i", 0.0871, 0.5094, 0.8834], ["C", "2i", 0.2097, 0.73, 0.5463], ["C", "2i", 0.2461, 0.4993, 0.4708], ["C", "2i", 0.2469, 0.8502, 0.6455], ["C", "2i", 0.2847, 0.6153, 0.5704], ["C", "2i", 0.3497, 0.8554, 0.7634], ["C", "2i", 0.3913, 0.6233, 0.6938], ["C", "2i", 0.4195, 0.7403, 0.7868], ["H", "2i", 0.0421, 0.804, 0.4028], ["H", "2i", 0.0488, 0.7158, 0.9453], ["H", "2i", 0.1511, 0.2896, 0.2647], ["H", "2i", 0.0926, 0.3041, 0.7922], ["H", "2i", 0.1928, 0.9373, 0.6268], ["H", "2i", 0.1765, 0.5083, 0.9732], ["H", "2i", 0.2995, 0.41, 0.4846], ["H", "2i", 0.3774, 0.9468, 0.8391], ["H", "2i", 0.4438, 0.5352, 0.7123], ["N", "2i", 0.0639, 0.6061, 0.3318], ["I", "2i", 0.096, 0.9772, 0.1667], ["I", "2i", 0.2754, 0.1025, 0.4313], ["I", "2i", 0.4438, 0.2479, 0.0272], ["I", "2i", 0.4577, 0.2444, 0.7019]], "relaxed_in": "r²SCAN+rVV10", "starting_structure": "a measured one from the Crystallography Open Database"}, "ground_state": {"method": "r²SCAN+rVV10", "program": "our DFT code", "energy_above_hull_meV_per_atom": 192, "magnetic_order": "none"}, "notes_on_the_results": {"notes": ["The remaining notes are on the crystal's structure and ground state.", "The crystal's relaxation moved far from the starting structure.", "The ground state's band edges weren't searched for again with spin–orbit coupling, so its gap with that may be too wide.", "In our tests on crystals of molecules, so narrow a gap in r²SCAN+rVV10 was typically 25 to 40% narrower than HSE06's, which may itself be too narrow."]}, "run_times": {"this_property": ["Our DFT code, r²SCAN+rVV10 single point with Bader charges (54 atoms, 60 k-points): 69 s on 16 vCPUs (Intel Xeon)."]}}